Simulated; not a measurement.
{"formula": "BiCuSe3", "space_group": "C2/m", "property": "optical response and colour of a metal", "method": {"name": "r²SCAN+rVV10", "program": "dft", "known_error": "In our tests on 21 metals, its reflectance near 633 nm missed the measured one by 4 percentage points in the median, but by 19 to 28 in copper, TiN and AuAl₂, and in an earlier test by 38 in VN."}, "notes": ["The spectrum is that of independent particles, without local fields or spin–orbit coupling. The free electrons' damping isn't calculated, but taken as 0.1 eV. The transitions between bands are smeared by 0.1 eV, and their lifetimes, which would smooth peaks and dips, are left out.", "A reflectance is a flat surface's at normal incidence, and the colour is that of its mirror reflection in daylight. They and ε are means over polarisations. The film is free-standing and has that mean ε, and the sunlight is AM1.5G. The sphere is far smaller than the wavelength, and a value for a range is a mean over photon energy.", "r²SCAN+rVV10 puts the filled d bands of Cu too high, so any transitions from them begin too low, in a true metal by some tenths of an eV.", "The lowest plasmon is taken as the first energy at which ε₁ rises through zero with an ε₂ under 2, or under 5 if that zero is sharp. The strongest peak of energy loss can lie far higher. Over 8 eV ε₁ often grazes zero, so the plasmon can be many eV wide, and another zero could have counted. Its energy hasn't been tested against measurement."], "values": {"unscreened_plasma_energy_of_free_electrons_eV": 2.16, "least_unscreened_plasma_energy_over_polarisations_eV": 0.96, "polarisation_of_plasmon_and_onset": "in the direction in which the crystal conducts best", "lowest_plasmon_eV": 17.64, "interband_onset_eV": null, "reflectance_percent": {"450 nm": 40, "550 nm": 40, "633 nm": 40, "650 nm": 40}, "permittivity_at_633_nm": {"ε1": 8.4, "ε2": 12}, "interband_ε2": {"0.5 eV": 8.0, "0.75 eV": 5.4, "1 eV": 7.9, "1.25 eV": 10, "1.5 eV": 12, "2 eV": 12, "3 eV": 11, "5 eV": 6.6}, "colour_CIELAB": {"L*": 70, "a*": -1, "b*": -1, "C*": 2}, "sunlight_absorbed_by_an_opaque_piece_percent": 59, "daylight_through_a_10_nm_film_percent": 33, "width_of_hyperbolic_range_eV": 0.48, "absorption_of_a_small_sphere_in_water_um2_per_um3": {"400 to 700 nm": 13, "700 to 1350 nm": 4.6}, "mean_interband_ε2_from_800_to_2500_nm": 8.7}, "structure": {"cell": {"a": 15.042, "b": 4.71, "c": 7.831, "beta": 106.26}, "sites": [["Bi", "4i", 0.1417, 0, 0.3237], ["Cu", "4i", 0.3419, 0, 0.1136], ["Se", "4i", 0.1776, 0, 0.9791], ["Se", "4i", 0.3373, 0, 0.4369], ["Se", "4i", 0.4958, 0, 0.847]], "relaxed_in": "r²SCAN+rVV10", "starting_structure": "a calculated one from the Alexandria database"}, "ground_state": {"method": "r²SCAN+rVV10", "program": "dft", "energy_above_hull_meV_per_atom": 137, "magnetic_order": "none"}, "notes_on_the_results": {"notes": ["The free electrons' plasma energy is 2.16 eV (3.4 along b, 1.3 nearly perpendicular to the ab plane and 1.0 at 7° from a). The plasmon is given for light polarised in the direction in which the crystal conducts best. That polarisation's ε₁ first rises through zero at 0.88 eV, but with an ε₂ of 4.8 that is too damped to count as a plasmon. With such a loss a zero counts only if its width is under a fifth of its energy, and this one's width is 0.23 eV, which depends on the assumed damping. The lowest zero that is sharp, or has little loss, is the plasmon at 17.64 eV.", "Up to 8 eV, the mean ε₂ of the transitions between bands has a local peak of 15 at 2.5 eV. For light polarised in the direction in which the crystal conducts best, the ε₂ of the transitions between bands is already over 1 at 0.3 eV, the lowest energy that is looked at, so no onset is given. A clear window, in which it stays under 1 just above the plasmon, is looked for only where the plasmon lies under 5 eV.", "At 633 nm, by axis, ε is 5.5 + 13i nearly perpendicular to the bc plane, 9.5 + 15i at 4° from c and 10 + 9.0i along b. Depending on the polarisation, the reflectance runs from 34 to 49%, a contrast of 15 points.", "Between 0.5 and 5 eV, a small sphere of it in water absorbs with its most prominent peak at 0.81 eV, where its cross-section for each volume is 7.0 μm² per μm³ and ε is −3.5 + 4.7i for the polarisation that absorbs most. By 5 eV that cross-section has risen further, to 71. The sphere's plasmon needs ε₁ near −3.5 and a small ε₂.", "From 0.3 eV, the lowest energy that is looked at, to 0.78 eV the crystal is hyperbolic: ε₁ is negative for one polarisation and positive for another, and in both larger in size than ε₂. The loss matters least at 0.64 eV, where ε is −18 + 7.7i along b and 12 + 5.1i at 32° from a. Its upper end is set by the negative ε₁, and just beyond it ε is −4.7 + 4.7i along b."]}, "run_times": {"this_property": ["r²SCAN+rVV10 single point with independent-particle optics (10 atoms, 243 k-points, 157 bands, k·p interpolation between the k-points): 54 s on 16 vCPUs (AMD EPYC)."]}}